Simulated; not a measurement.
{"formula": "Ca3AgAu3", "space_group": "Imm2", "property": "plasma frequency and Fermi velocity", "method": {"name": "r²SCAN", "program": "The DFT code and BoltzTraP2 26.3.1", "known_error": "In our tests on 28 metals, its plasma frequencies missed the measured ones by 13% in the median and were mostly too high, most of all in the magnets Fe and FeSn, at 1.7 and 2.6 times the measured."}, "notes": ["BoltzTraP2 interpolated the bands from 554 irreducible k-points. The sums over the Fermi surface are at 300 K, without spin–orbit coupling. The plasma frequency is Drude's, unscreened. All electrons are taken to have one mean free path λ, which isn't calculated. Correlations that make electrons heavier are left out."], "structure": {"cell": {"a": 3.904, "b": 4.437, "c": 19.895}, "sites": [["Ca", "2a", 0, 0, 0], ["Ca", "2a", 0, 0, 0.3779], ["Ca", "2b", 0, 0.5, 0.1814], ["Ag", "2b", 0, 0.5, 0.7561], ["Au", "2a", 0, 0, 0.5335], ["Au", "2a", 0, 0, 0.8415], ["Au", "2b", 0, 0.5, 0.6207]], "relaxed_in": "r²SCAN", "starting_structure": "a calculated one from the Alexandria database"}, "values": {"plasma_frequency_eV": 4.29, "rms_fermi_velocity_1e5_m_per_s": 6.32, "resistivity_times_mean_free_path_1e-16_ohm_m2": 18.5, "lowest_plasma_frequency_eV": 3.59, "highest_plasma_frequency_eV": 4.95, "resistivity_times_mean_free_path_along_best_axis_1e-16_ohm_m2": 15.2, "resistivity_times_mean_free_path_along_worst_axis_1e-16_ohm_m2": 24.4}, "ground_state": {"method": "r²SCAN", "program": "dft", "energy_above_hull_meV_per_atom": 41, "magnetic_order": "none"}, "notes_on_the_results": {"notes": ["The plasma frequency is 4.95 eV along b, 4.23 along c and 3.59 along a, with a root mean square of 4.29. On their own k-mesh, these sums have 0.43 states per eV and atom at the Fermi level.", "The resistivity times λ is 15.2 × 10⁻¹⁶ Ω m² along b, 18.0 along c and 24.4 along a, with a harmonic mean of 18.5."]}, "run_times": {"this_property": ["r²SCAN single point with band energies (7 atoms, 240 k-points, bands at 82 k-points): 31 s on 4 vCPUs (AMD EPYC).", "r²SCAN single point with band energies, 4 runs (7 atoms, 240 k-points): from 21 s (bands at 229 k-points) to 35 s (bands at 554 k-points) on 16 vCPUs (AMD EPYC), summing to 1.8 min.", "BoltzTraP2, band interpolation and Boltzmann transport, 3 runs (7 atoms, 5 bands): from 7 s (82 irreducible k-points) to 8 s (554 irreducible k-points) on 4 vCPUs (Intel Xeon), summing to 22 s.", "Together these used 32 vCPU-minutes."]}}